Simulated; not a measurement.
{"formula": "AuSn5Se4", "space_group": "I4/mmm", "property": "optical response and colour of a metal", "method": {"name": "r²SCAN+rVV10", "program": "dft", "known_error": "In our tests on 21 metals, its reflectance near 633 nm missed the measured one by 4 percentage points in the median, but by 19 to 28 in copper, TiN and AuAl₂, and in an earlier test by 38 in VN."}, "notes": ["The spectrum is that of independent particles, without local fields or spin–orbit coupling. The free electrons' damping isn't calculated, but taken as 0.1 eV. The transitions between bands are smeared by 0.1 eV, and their lifetimes, which would smooth peaks and dips, are left out.", "A reflectance is a flat surface's at normal incidence, and the colour is that of its mirror reflection in daylight. They and ε are means over polarisations. The film is free-standing and has that mean ε, and the sunlight is AM1.5G. The sphere is far smaller than the wavelength, and a value for a range is a mean over photon energy.", "The lowest plasmon is taken as the first energy at which ε₁ rises through zero with an ε₂ under 2, or under 5 if that zero is sharp. The strongest peak of energy loss can lie far higher. Over 8 eV ε₁ often grazes zero, so the plasmon can be many eV wide, and another zero could have counted. Its energy hasn't been tested against measurement."], "structure": {"cell": {"a": 4.171, "c": 29.447}, "sites": [["Au", "2a", 0, 0, 0], ["Sn", "2b", 0, 0, 0.5], ["Sn", "4e", 0, 0, 0.0952], ["Sn", "4e", 0, 0, 0.2999], ["Se", "4e", 0, 0, 0.196], ["Se", "4e", 0, 0, 0.3983]], "relaxed_in": "r²SCAN+rVV10", "starting_structure": "a calculated one from the Alexandria database"}, "values": {"unscreened_plasma_energy_of_free_electrons_eV": 4.36, "least_unscreened_plasma_energy_over_polarisations_eV": 4.18, "polarisation_of_plasmon_and_onset": "along c", "lowest_plasmon_eV": 15.46, "interband_onset_eV": null, "reflectance_percent": {"450 nm": 61, "550 nm": 64, "633 nm": 61, "650 nm": 61}, "permittivity_at_633_nm": {"ε1": -0.07, "ε2": 32}, "interband_ε2": {"0.5 eV": 23, "0.75 eV": 26, "1 eV": 28, "1.25 eV": 31, "1.5 eV": 33, "2 eV": 32, "3 eV": 18, "5 eV": 4.4}, "plasmonic_quality_−ε1/ε2_at_633_nm": 0.0, "colour_CIELAB": {"L*": 84, "a*": -2, "b*": 1, "C*": 3}, "sunlight_absorbed_by_an_opaque_piece_percent": 39, "daylight_through_a_10_nm_film_percent": 14, "width_of_hyperbolic_range_eV": 0.0, "absorption_of_a_small_sphere_in_water_um2_per_um3": {"400 to 700 nm": 11, "700 to 1350 nm": 3.6}, "mean_interband_ε2_from_800_to_2500_nm": 28}, "ground_state": {"method": "r²SCAN+rVV10", "program": "dft", "energy_above_hull_meV_per_atom": 57, "magnetic_order": "none"}, "notes_on_the_results": {"notes": ["The free electrons' plasma energy is 4.36 eV (4.2 across c and 4.7 along c). The plasmon is given for light polarised along c, where the crystal conducts best. That polarisation's ε₁ first rises through zero at 0.84 eV, but with an ε₂ of 29 that is too damped to count as a plasmon. The lowest zero that is sharp, or has little loss, is the plasmon at 15.46 eV.", "Up to 8 eV, the mean ε₂ of the transitions between bands has a local peak of 37 at 1.7 eV. For light polarised along c, the ε₂ of the transitions between bands is already over 1 at 0.3 eV, the lowest energy that is looked at, so no onset is given. A clear window, in which it stays under 1 just above the plasmon, is looked for only where the plasmon lies under 5 eV.", "At 633 nm, by axis, ε is 3.8 + 32i across c and −7.8 + 34i along c. Depending on the polarisation, it reflects 59% across c and 66% along c, a contrast of 7 points.", "The absorption of a small sphere of it in water has no strong, clear peak between 0.5 and 5 eV, but rises to 115 μm² per μm³ by 5 eV. The sphere's plasmon needs ε₁ near −3.5 and a small ε₂.", "From 1.69 eV to 2.21 eV, ε₁ is negative for one polarisation and positive for another, and that is the widest of several such stretches. But to count as hyperbolic it has to be larger in size than ε₂ in both, and no such range is 0.05 eV wide. Within that stretch it comes nearest at 1.85 eV, where ε is 4.7 + 33i across c and −5.5 + 37i along c."]}, "run_times": {"this_property": ["r²SCAN+rVV10 single point with independent-particle optics (10 atoms, 256 k-points, 128-point k-mesh for the optics, 149 bands, k·p interpolation between the k-points): 1.7 min on 4 vCPUs (AMD EPYC)."]}}